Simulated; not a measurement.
{"formula": "SrCaAs2", "space_group": "P-62m", "property": "electric field gradients and quadrupole couplings", "method": {"name": "r²SCAN+rVV10", "program": "dft", "known_error": "In our tests on 74 crystals, 83 quadrupole couplings of various elements lay typically 10% from the measured ones, and within 25% four times in five, though small ones can be far off."}, "notes": ["The gradients are for atoms at rest. Vzz is the tensor's principal value of largest size. A coupling is the size of eQVzz/h, for the isotope's tabulated quadrupole moment Q (Stone, IAEA, INDC(NDS)-0833, 2021). A site's number counts its element's sites in the structure's order."], "caution": "The crystal's structure or ground state is in some doubt; see the notes after the results.", "structure": {"cell": {"a": 8.027, "c": 6.083}, "sites": [["Sr", "3f", 0.3544, 0, 0], ["Ca", "3g", 0.6856, 0, 0.5], ["As", "2e", 0, 0, 0.2118], ["As", "4h", "1/3", "2/3", 0.2946]], "relaxed_in": "r²SCAN+rVV10", "starting_structure": "a calculated one, made by putting other elements into a structure from the Materials Project or the Crystallography Open Database and relaxing it with the learned potential PET-OMat"}, "values": {"sites": {"Sr": {"Vzz_1e21_V_per_m2": -2.26, "asymmetry": 0.12, "isotope": "87Sr", "quadrupole_coupling_size_MHz": 16.7, "highest_NQR_line_MHz": 2.78}, "Ca": {"Vzz_1e21_V_per_m2": -0.94, "asymmetry": 0.17, "isotope": "43Ca", "quadrupole_coupling_size_MHz": 0.929, "highest_NQR_line_MHz": 0.198}, "As1": {"Vzz_1e21_V_per_m2": 33.6, "asymmetry": 0.0, "Vzz_axis": "along c (towards a neighbouring As)", "isotope": "75As", "quadrupole_coupling_size_MHz": 253, "highest_NQR_line_MHz": 126}, "As2": {"Vzz_1e21_V_per_m2": 31.1, "asymmetry": 0.0, "Vzz_axis": "along c (towards a neighbouring As)", "isotope": "75As", "quadrupole_coupling_size_MHz": 234, "highest_NQR_line_MHz": 117}}}, "ground_state": {"method": "r²SCAN+rVV10", "program": "dft", "energy_above_hull_meV_per_atom": 9, "magnetic_order": "none"}, "notes_on_the_results": {"notes": ["By Löwdin's projections, As1's p orbital along the axis of Vzz holds 0.94 electrons, and the two across it 1.49 each on average; As2's p orbital along the axis of Vzz holds 0.95 electrons, and the two across it 1.49 each on average. These counts move charge from anions to cations, so they compare only between sites with like neighbours, and to about 0.03 electron. In our tests such counts followed large changes of a gradient, but not always those of about 10%.", "The remaining notes are on the crystal's structure and ground state.", "The crystal lies 9 meV per atom above another structure of this formula, one from our own calculations in space group P6_3/mmc.", "In r²SCAN+rVV10, a gap as narrow as this crystal's is often half the real one, or less."]}, "run_times": {"this_property": ["r²SCAN+rVV10 single point with electric field gradients (12 atoms, 150 k-points): 34 s on 4 vCPUs (AMD EPYC).", "r²SCAN+rVV10 single point (12 atoms, 150 k-points): 34 s on 4 vCPUs (AMD EPYC).", "Together these used 4.5 vCPU-minutes."]}}